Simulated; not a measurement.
{"film": "amorphous SrTiO₃", "gas": "H₂O", "bond": "Sr–O", "reaction": "Sr–O + H₂O → Sr–OH + H–O", "method": "Plane-wave PAW DFT in VASP 6.6.1, at Γ, in fixed periodic cells with one molecule and no spin. The learned potential PET-MAD, with D3(BJ), proposed paths from each bond's roomiest sides, chose the bonds that DFT repeats, and chose the optimiser's steps. r²SCAN+rVV10 converged every minimum and saddle on its own forces at 400 eV, and relaxed down both sides of each saddle. Vibrations, and the energies that an outcome or a doubt quotes, are also at those settings. The other energies are single points at those structures, at 600 eV and with harder PAW datasets for most non-metals, in r²SCAN+rVV10, r²SCAN, rev-vdW-DF2 and PBE0-D3(BJ), of which the last three may prefer other structures. The top and the products were also tried as a triplet and with opposed spins, in r²SCAN+rVV10.", "cells": "The film is modelled by 6 periodic cells, with no surface, which were chosen from 8 for a low energy and a wide gap. First the learned potential PET-MAD-S 1.6 quenched them from the melt at a median of about 60 K/ps, with springs to keep hot anions from pairing. r²SCAN, in an earlier build of our DFT code, then aged each by keeping whichever of over 100 local disturbances lowered it, and r²SCAN+rVV10 relaxed it to zero stress. This record uses 3 of them, with their atoms relaxed again in VASP.", "atoms_in_a_cell": {"O": 63, "Sr": 21, "Ti": 21}, "check_against_measurements": "These reactions missed our check against the literature, which is thin, and covers only H₂O and H₂ at Si–O, Ge–O, Si–Si and Si–N. With zero-point energies, r²SCAN+rVV10's lowest energies of reaction were 0.5 to 1.6 eV under four measured enthalpies, in silica, a sodium silicate and amorphous silicon, with one sign right. That mean error of 1.1 eV, or 530% of their size, misses both our first mark of 35% and the looser 0.3 eV that replaced it. Looking afterwards, we found each measured value between our lowest and typical ones, so these quickly made cells' most strained bonds are probably weaker than those that such measurements see. Only two of three measured orders were right, as H₂ came out harder to free from silicon than from its nitride. Two barriers met their mark of 25% on average, which says little: H₂'s release from silicon was 36% too high, and SiO₂'s typical barrier for H₂O matched a value that a model only extrapolates from the growth of cracks.", "known_errors": "In 14 such reactions of small molecules, all four functionals put the top too low against CCSD(T), by 0.16 to 0.23 eV on average (12 to 18%). So their agreement doesn't bound the error, and a rate may be 10³ to 10⁴ times too high at 25 °C, though tunnelling would raise the true one. Their energies of reaction were 0.03 to 0.05 eV off (4 to 8%). At 26 bonds in films, none of them a sulphide or selenide, our second DFT code agreed in r²SCAN+rVV10 to about 0.01 eV (1 to 2%). So did a 2×2×2 mesh, but for In₂O₃ and silicon's Si–Si, where it was 0.05 to 0.08 eV higher (3 to 13%). The search can miss the molecule's lowest pose near a bond, which leaves a barrier too low. The rest is by the learned potential. In a cell twice as wide, tops moved by 0.05 eV on average (3%) and products by 0.08 eV (13%), mostly down. The choice of random bonds leaves a typical value unsure by about 0.2 eV (11% of a top, and 27% of an energy of reaction), and a lowest value depends on these cells' few most strained bonds. The search is less sure in a film with a metal. In three of six such cases, twice the effort found a top or products 0.3 to 0.4 eV lower (about half the lowest values' mean size). It moved medians by up to 0.4 eV (45% of their mean size) for H₂O, and by up to 1.9 eV (160%) for HBr in Al₂O₃, so a large molecule's typical values in a dense film mean little.", "definitions": "The molecule H–Y splits across one of the film's bonds M–X, to give M–Y and X–H. Here M is Sr, X is O, and Y is the molecule's O. At a metal, Y usually ends among several cations, of which M is only one and needn't be the nearest, so a film's different bonds can give much the same products. Energies over the free gas include the strain of making room in a cell of fixed volume, which a surface would spare, and which can outweigh the bonds' own energies in a dense film or for a large molecule. The molecule reacts alone, inside the film. A second molecule, a surface, a charge or a radical can lower the barrier greatly. Other reactions, as where H goes to an atom that isn't bonded to M, weren't searched, and may be easier or end lower. These products too may lie lower once they have moved further apart. The top is the path's highest saddle, and the barrier counts from the lowest minimum found before it, which is usually the intact molecule near the bond or bound to M. Its way through the film to that minimum isn't included, and may be the slower step. The potential also proposed other forms of the molecule and of the products near the path's two ends, and the ways between those and the path weren't followed. The energy of reaction is that of the products' lowest form found. Where the film relaxed lower once the gas was taken away, energies count from that. Rates are for one bond, by harmonic transition-state theory, with no tunnelling or back reaction. Only the molecule, M, X and X's own H vibrate, none more softly than 60 cm⁻¹. A prefactor goes with the barrier as given, and so holds the zero-point term. The rate at 1 bar is the rate once there times the chance that a molecule is there, in equilibrium with an ideal gas, and free energies have each gas at 1 bar. The film needn't last at these temperatures.", "search": "The cells have 410 such bonds. The potential searched 24 at random, and 24 more whose tops or products were their cell's lowest in a quicker look at the rest. At the random ones it found a saddle at 14, products that didn't last at 6, the molecule falling apart once it was put there at 3 and other bonds reacting too or instead at 1. Those counts aren't DFT's.", "summary_eV": {"the lowest top over the free gas": {"r²SCAN+rVV10": -1.09, "r²SCAN": -0.85, "rev-vdW-DF2": -0.9, "PBE0-D3(BJ)": -1.02, "note": "M and X stay bonded."}, "the barrier at the bond with the lowest top": {"r²SCAN+rVV10": 0.03, "r²SCAN": 0.03, "rev-vdW-DF2": 0.04, "PBE0-D3(BJ)": 0.03, "note": "M and X stay bonded."}, "the lowest energy of reaction": {"r²SCAN+rVV10": -1.18, "r²SCAN": -0.95, "rev-vdW-DF2": -0.91, "PBE0-D3(BJ)": -1.26, "note": "M and X stay bonded."}, "a typical top over the free gas": {"r²SCAN+rVV10": 0.09, "r²SCAN": 0.33, "rev-vdW-DF2": 0.31, "PBE0-D3(BJ)": 0.15, "note": "It's over 3 bonds. M and X stay bonded at 2 of them. A doubt at one of them: The path's own end is only 0.00 eV under its top, so the way on to the products' lowest form may pass higher."}, "a typical barrier": {"note": "None is given at a metal, where it would mostly measure dragging a bound molecule from another cation to a crowded bond."}, "a typical energy of reaction": {"r²SCAN+rVV10": -0.18, "r²SCAN": 0.06, "rev-vdW-DF2": 0.07, "PBE0-D3(BJ)": -0.09, "note": "It's over 3 bonds. M and X stay bonded at 2 of them."}}, "methods_agree_on": {"the sign of the lowest energy of reaction": true, "the sign of a typical energy of reaction": false, "the order of the bonds' tops": true, "the order of their energies of reaction": true}, "bonds": [{"cell": 1, "atoms_M_and_X": [69, 28], "chosen_for": "being typical", "outcome": "The path has one saddle. The barrier counts from another minimum of the molecule's, which lies 0.13 eV under the path's start. M and X stay bonded in the products.", "over_the_free_gas_and_the_bare_film_eV": {"before the top": {"r²SCAN+rVV10": -0.13, "r²SCAN": 0.09, "rev-vdW-DF2": 0.1, "PBE0-D3(BJ)": -0.19}, "top": {"r²SCAN+rVV10": 0.12, "r²SCAN": 0.36, "rev-vdW-DF2": 0.33, "PBE0-D3(BJ)": 0.18}, "products": {"r²SCAN+rVV10": 0.03, "r²SCAN": 0.27, "rev-vdW-DF2": 0.26, "PBE0-D3(BJ)": 0.09}}, "barrier_eV": {"r²SCAN+rVV10": 0.25, "r²SCAN": 0.27, "rev-vdW-DF2": 0.23, "PBE0-D3(BJ)": 0.37}, "r²SCAN+rVV10": {"zero-point_energies_to_add_eV": {"before the top": 0.13, "top": 0.0, "products": 0.1}, "top's_imaginary_wavenumber_with_the_rest_of_the_film_held_per_cm": 416, "bare_film": {"M's_neighbours_Å": "O 2.36, O 2.43, O 2.55, O 2.59, O 2.64, O 2.97, O 3.16", "X's_neighbours_Å": "Ti 1.81, Sr 2.52, Sr 2.59, Sr 2.70", "angles_at_X_from_M_degrees": [89, 97, 110], "distances_Å": {"M–X": 2.59}, "Bader_charges": {"M": 1.63, "X": -1.3}, "gap_at_Γ_eV": {"r²SCAN+rVV10": 3.48, "PBE0-D3(BJ)": 5.5}}, "before the top": {"distances_Å": {"M–X": 4.18, "M–Y": 2.49, "Y–H": 1.01, "X–H": 3.66}, "Bader_charges": {"M": 1.58, "X": -1.28, "Y": -1.37, "H": 0.65}, "Y's_neighbours_Å": "H 0.99, H 1.01, Sr 2.49, Sr 2.56", "other_bonds_changed": {"made": {"O–Sr(M)": 2, "O(X)–Ti": 1, "Sr–O(Y)": 1}, "parted": {"O–Sr(M)": 1, "O–Sr": 2}}, "gap_at_Γ_eV": {"r²SCAN+rVV10": 3.45, "PBE0-D3(BJ)": 5.47}}, "top": {"distances_Å": {"M–X": 2.89, "M–Y": 2.89, "Y–H": 1.23, "X–H": 1.21}, "Bader_charges": {"M": 1.62, "X": -1.32, "Y": -1.31, "H": 0.62}, "other_bonds_changed": {"made": {"O–Sr(M)": 1, "O–Sr": 1, "Ti–O(Y)": 1}, "parted": {"O–Sr": 1}}, "gap_at_Γ_eV": {"r²SCAN+rVV10": 3.26, "PBE0-D3(BJ)": 5.27}}, "products": {"distances_Å": {"M–X": 2.91, "M–Y": 2.8, "Y–H": 1.58, "X–H": 1.02}, "Bader_charges": {"M": 1.62, "X": -1.36, "Y": -1.32, "H": 0.63}, "Y's_neighbours_Å": "H 0.98, Ti 2.12, Ti 2.34, Sr 2.80", "other_bonds_changed": {"made": {"O–Sr(M)": 1, "O–Sr": 1, "Ti–O(Y)": 2}, "parted": {"O–Sr": 1}}, "gap_at_Γ_eV": {"r²SCAN+rVV10": 3.2, "PBE0-D3(BJ)": 5.2}}, "atoms_about_M_at_the_top_Å": "Sr(M) 0.00 0.00 0.00; O 1.51 0.05 -1.78; O -0.68 -0.49 2.24; H -1.99 0.71 1.37; H(H) -2.02 1.58 -0.34; O -2.12 -1.23 -0.93; O 1.26 -2.13 0.96; O 2.34 1.12 0.65; O(X) -1.58 1.97 -1.40; O(Y) -2.43 1.36 0.79; O -0.49 3.10 0.79; Sr 0.29 1.36 -3.54; Sr -3.09 0.41 -2.74; Ti -1.71 3.78 -0.85; Ti -1.80 3.28 2.30; O -3.64 0.10 2.63; Ti -4.43 1.43 1.54; O -2.92 4.19 0.45; O -4.80 1.99 -0.25; O -3.50 2.80 2.73; O -2.45 4.51 -2.44", "rates": {"25 °C": {"log10_prefactor_per_s": 15.3, "log10_rate_once_there_per_s": 11.1, "log10_rate_at_1_bar_per_s": 3.2, "its_range_over_the_methods": [-0.9, 3.2], "free_energy_of_reaction_eV": 0.58}, "400 °C": {"log10_prefactor_per_s": 14.4, "log10_rate_once_there_per_s": 12.5, "log10_rate_at_1_bar_per_s": 4.0, "its_range_over_the_methods": [2.1, 4.0], "free_energy_of_reaction_eV": 1.21}, "900 °C": {"log10_prefactor_per_s": 14.2, "log10_rate_once_there_per_s": 13.1, "log10_rate_at_1_bar_per_s": 4.4, "its_range_over_the_methods": [3.4, 4.4], "free_energy_of_reaction_eV": 2.02}}}}, {"cell": 1, "atoms_M_and_X": [76, 54], "chosen_for": "a low top", "outcome": "The path has one saddle. The barrier counts from another minimum of the molecule's, which lies 0.15 eV under the path's start. That minimum was found close by in another search, which may not be among these runs. M and X stay bonded in the products.", "over_the_free_gas_and_the_bare_film_eV": {"before the top": {"r²SCAN+rVV10": -1.12, "r²SCAN": -0.88, "rev-vdW-DF2": -0.93, "PBE0-D3(BJ)": -1.05}, "top": {"r²SCAN+rVV10": -0.74, "r²SCAN": -0.49, "rev-vdW-DF2": -0.56, "PBE0-D3(BJ)": -0.6}, "products": {"r²SCAN+rVV10": -0.82, "r²SCAN": -0.58, "rev-vdW-DF2": -0.62, "PBE0-D3(BJ)": -0.71}}, "barrier_eV": {"r²SCAN+rVV10": 0.38, "r²SCAN": 0.39, "rev-vdW-DF2": 0.37, "PBE0-D3(BJ)": 0.45}, "r²SCAN+rVV10": {"zero-point_energies_to_add_eV": {"before the top": 0.09, "top": -0.02, "products": 0.08}, "top's_imaginary_wavenumber_with_the_rest_of_the_film_held_per_cm": 446, "bare_film": {"M's_neighbours_Å": "O 2.47, O 2.51, O 2.54, O 2.55, O 2.59, O 2.76, O 3.13", "X's_neighbours_Å": "Ti 1.94, Ti 2.01, Sr 2.36, Sr 2.76", "angles_at_X_from_M_degrees": [93, 95, 135], "distances_Å": {"M–X": 2.76}, "Bader_charges": {"M": 1.65, "X": -1.33}, "gap_at_Γ_eV": {"r²SCAN+rVV10": 3.48, "PBE0-D3(BJ)": 5.5}}, "before the top": {"distances_Å": {"M–X": 2.67, "M–Y": 2.77, "Y–H": 1.05, "X–H": 4.08}, "Bader_charges": {"M": 1.65, "X": -1.33, "Y": -1.36, "H": 0.62}, "Y's_neighbours_Å": "H 0.99, H 1.05, Sr 2.73, Sr 2.77, Sr 3.17", "other_bonds_changed": {"made": {"Sr–O(Y)": 1}}, "gap_at_Γ_eV": {"r²SCAN+rVV10": 3.46, "PBE0-D3(BJ)": 5.47}}, "top": {"distances_Å": {"M–X": 2.73, "M–Y": 2.78, "Y–H": 1.28, "X–H": 1.19}, "Bader_charges": {"M": 1.65, "X": -1.37, "Y": -1.35, "H": 0.6}, "other_bonds_changed": {"made": {"Sr–O(Y)": 2}}, "gap_at_Γ_eV": {"r²SCAN+rVV10": 3.42, "PBE0-D3(BJ)": 5.45}}, "products": {"distances_Å": {"M–X": 2.76, "M–Y": 2.81, "Y–H": 1.64, "X–H": 1.02}, "Bader_charges": {"M": 1.65, "X": -1.39, "Y": -1.37, "H": 0.62}, "Y's_neighbours_Å": "H 0.98, Sr 2.72, Sr 2.78, Sr 2.80, Sr 2.81", "other_bonds_changed": {"made": {"Sr–O(Y)": 3}}, "gap_at_Γ_eV": {"r²SCAN+rVV10": 3.4, "PBE0-D3(BJ)": 5.42}}, "atoms_about_M_at_the_top_Å": "Sr(M) 0.00 0.00 0.00; H(H) -1.73 -1.74 0.44; O 2.33 0.89 0.15; O -2.30 1.00 0.41; O 0.77 -2.43 -0.17; O 0.25 2.33 -1.15; O(X) -1.82 -1.90 -0.73; O 0.83 -0.32 -2.59; O(Y) -1.54 -1.56 1.69; O 0.67 0.56 2.71; H -0.87 -2.23 1.94; Ti -0.55 -3.55 -0.68; Sr -1.81 -1.24 -3.15; Sr -4.18 -0.31 1.46; Sr -1.21 -0.32 4.39; O -0.11 -3.93 2.50; Ti -3.71 -2.92 -0.52; O -2.32 -4.23 -0.08; O -4.49 -1.49 -1.58; O -4.29 -2.64 1.15; Sr -2.72 -3.94 2.55", "rates": {"25 °C": {"log10_prefactor_per_s": 14.5, "log10_rate_once_there_per_s": 8.1, "log10_rate_at_1_bar_per_s": 8.1, "its_range_over_the_methods": [6.8, 8.3], "free_energy_of_reaction_eV": -0.31}, "400 °C": {"log10_prefactor_per_s": 13.8, "log10_rate_once_there_per_s": 11.0, "log10_rate_at_1_bar_per_s": 10.5, "its_range_over_the_methods": [8.8, 10.5], "free_energy_of_reaction_eV": 0.29}, "900 °C": {"log10_prefactor_per_s": 13.6, "log10_rate_once_there_per_s": 12.0, "log10_rate_at_1_bar_per_s": 8.4, "its_range_over_the_methods": [7.3, 8.4], "free_energy_of_reaction_eV": 1.05}}}}, {"cell": 1, "atoms_M_and_X": [77, 12], "chosen_for": "a low top", "outcome": "The path has one saddle. With the final settings and zero-point energies next to no barrier is left, so it has no rate. M and X stay bonded in the products.", "over_the_free_gas_and_the_bare_film_eV": {"before the top": {"r²SCAN+rVV10": -1.12, "r²SCAN": -0.88, "rev-vdW-DF2": -0.93, "PBE0-D3(BJ)": -1.05}, "top": {"r²SCAN+rVV10": -1.09, "r²SCAN": -0.85, "rev-vdW-DF2": -0.9, "PBE0-D3(BJ)": -1.02}, "products": {"r²SCAN+rVV10": -1.16, "r²SCAN": -0.93, "rev-vdW-DF2": -0.94, "PBE0-D3(BJ)": -1.12}}, "barrier_eV": {"r²SCAN+rVV10": 0.03, "r²SCAN": 0.03, "rev-vdW-DF2": 0.04, "PBE0-D3(BJ)": 0.03}, "r²SCAN+rVV10": {"zero-point_energies_to_add_eV": {"before the top": 0.09, "top": 0.0, "products": 0.08}, "top's_imaginary_wavenumber_with_the_rest_of_the_film_held_per_cm": 163, "bare_film": {"M's_neighbours_Å": "O 2.44, O 2.54, O 2.55, O 2.55, O 2.56, O 2.63, O 2.70", "X's_neighbours_Å": "Ti 1.82, Sr 2.63, Sr 2.78, Sr 3.13", "angles_at_X_from_M_degrees": [90, 118, 145], "distances_Å": {"M–X": 2.63}, "Bader_charges": {"M": 1.62, "X": -1.28}, "gap_at_Γ_eV": {"r²SCAN+rVV10": 3.48, "PBE0-D3(BJ)": 5.5}}, "before the top": {"distances_Å": {"M–X": 2.71, "M–Y": 2.73, "Y–H": 1.05, "X–H": 1.47}, "Bader_charges": {"M": 1.62, "X": -1.29, "Y": -1.36, "H": 0.62}, "Y's_neighbours_Å": "H 0.99, H 1.05, Sr 2.73, Sr 2.77, Sr 3.17", "other_bonds_changed": {"made": {"Sr–O(Y)": 1}}, "gap_at_Γ_eV": {"r²SCAN+rVV10": 3.46, "PBE0-D3(BJ)": 5.47}}, "top": {"distances_Å": {"M–X": 2.7, "M–Y": 2.67, "Y–H": 1.19, "X–H": 1.23}, "Bader_charges": {"M": 1.62, "X": -1.31, "Y": -1.35, "H": 0.6}, "other_bonds_changed": {"made": {"Sr–O(Y)": 1}}, "gap_at_Γ_eV": {"r²SCAN+rVV10": 3.46, "PBE0-D3(BJ)": 5.48}}, "products": {"distances_Å": {"M–X": 2.69, "M–Y": 2.62, "Y–H": 1.53, "X–H": 1.03}, "Bader_charges": {"M": 1.62, "X": -1.36, "Y": -1.37, "H": 0.61}, "Y's_neighbours_Å": "H 0.97, Sr 2.62, Sr 2.65", "other_bonds_changed": {"made": {"Sr–O(Y)": 1}}, "gap_at_Γ_eV": {"r²SCAN+rVV10": 3.47, "PBE0-D3(BJ)": 5.49}}, "atoms_about_M_at_the_top_Å": "Sr(M) 0.00 0.00 0.00; O -2.12 0.69 -1.00; H(H) 1.20 -0.17 -2.16; O -1.00 -2.34 0.08; O 0.29 2.53 -0.01; O 1.10 -1.29 1.94; O 2.26 0.81 0.98; O(Y) 0.39 -0.99 -2.45; O -1.80 0.74 1.86; O(X) 1.87 0.79 -1.78; H 0.74 -1.89 -2.33; Ti 3.24 0.18 -0.61; O 2.92 -1.55 -0.53; O 1.21 -3.70 -1.98; O 4.43 0.15 -2.15; Sr 1.10 0.13 -4.80; Sr 3.45 2.76 -2.63", "rates": {"25 °C": {"free_energy_of_reaction_eV": -0.64}, "400 °C": {"free_energy_of_reaction_eV": -0.03}, "900 °C": {"free_energy_of_reaction_eV": 0.74}}}}, {"cell": 1, "atoms_M_and_X": [84, 57], "chosen_for": "being typical", "outcome": "The path has one saddle. The barrier counts from another minimum of the molecule's, which lies 0.28 eV under the path's start. M and X stay bonded in the products.", "over_the_free_gas_and_the_bare_film_eV": {"before the top": {"r²SCAN+rVV10": -0.27, "r²SCAN": -0.02, "rev-vdW-DF2": -0.07, "PBE0-D3(BJ)": -0.21}, "top": {"r²SCAN+rVV10": 0.09, "r²SCAN": 0.33, "rev-vdW-DF2": 0.31, "PBE0-D3(BJ)": 0.19}, "products": {"r²SCAN+rVV10": -0.02, "r²SCAN": 0.22, "rev-vdW-DF2": 0.23, "PBE0-D3(BJ)": 0.06}}, "barrier_eV": {"r²SCAN+rVV10": 0.35, "r²SCAN": 0.35, "rev-vdW-DF2": 0.37, "PBE0-D3(BJ)": 0.4}, "r²SCAN+rVV10": {"zero-point_energies_to_add_eV": {"before the top": 0.11, "top": 0.0, "products": 0.11}, "top's_imaginary_wavenumber_with_the_rest_of_the_film_held_per_cm": 286, "bare_film": {"M's_neighbours_Å": "O 2.45, O 2.49, O 2.51, O 2.55, O 2.56, O 2.59, O 3.16", "X's_neighbours_Å": "Ti 1.80, Sr 2.46, Sr 2.47, Sr 2.59", "angles_at_X_from_M_degrees": [106, 110, 118], "distances_Å": {"M–X": 2.59}, "Bader_charges": {"M": 1.63, "X": -1.27}, "gap_at_Γ_eV": {"r²SCAN+rVV10": 3.48, "PBE0-D3(BJ)": 5.5}}, "before the top": {"distances_Å": {"M–X": 2.57, "M–Y": 2.95, "Y–H": 0.99, "X–H": 4.37}, "Bader_charges": {"M": 1.65, "X": -1.29, "Y": -1.34, "H": 0.63}, "Y's_neighbours_Å": "H 0.99, H 1.01, Sr 2.51, Sr 2.95", "other_bonds_changed": {"made": {"O–Sr": 1, "Sr–O(Y)": 1}}, "gap_at_Γ_eV": {"r²SCAN+rVV10": 3.45, "PBE0-D3(BJ)": 5.47}}, "top": {"distances_Å": {"M–X": 2.75, "M–Y": 2.77, "Y–H": 1.19, "X–H": 1.24}, "Bader_charges": {"M": 1.62, "X": -1.33, "Y": -1.36, "H": 0.61}, "other_bonds_changed": {"made": {"Sr–O(Y)": 1, "Ti–O(Y)": 1}}, "gap_at_Γ_eV": {"r²SCAN+rVV10": 3.35, "PBE0-D3(BJ)": 5.38}}, "products": {"distances_Å": {"M–X": 2.77, "M–Y": 2.88, "Y–H": 1.6, "X–H": 1.01}, "Bader_charges": {"M": 1.62, "X": -1.38, "Y": -1.37, "H": 0.63}, "Y's_neighbours_Å": "H 0.98, Ti 2.13, Sr 2.60, Sr 2.88, Sr 2.89", "other_bonds_changed": {"made": {"Sr–O(Y)": 2, "Ti–O(Y)": 1}}, "gap_at_Γ_eV": {"r²SCAN+rVV10": 3.21, "PBE0-D3(BJ)": 5.24}}, "atoms_about_M_at_the_top_Å": "Sr(M) 0.00 0.00 0.00; O 1.90 0.79 -1.26; H(H) 0.01 -1.61 -1.86; O 0.87 -0.45 2.25; O -1.56 1.77 0.79; O -0.99 1.51 -1.89; O 0.50 -2.54 0.60; H 1.14 -2.28 -0.81; O(X) -1.20 -1.40 -2.04; O(Y) 1.16 -1.85 -1.70; O 1.14 2.16 1.52; Ti 2.63 -0.38 -2.49; Ti -2.56 -2.47 -1.28; Sr -2.54 0.34 -3.26; O -1.20 -3.91 -1.14; O 1.90 -1.28 -3.97; O 4.09 -1.28 -1.94; Sr 0.07 -2.90 -3.84; O -3.97 -1.65 -2.50", "rates": {"25 °C": {"log10_prefactor_per_s": 14.3, "log10_rate_once_there_per_s": 8.3, "log10_rate_at_1_bar_per_s": 3.5, "its_range_over_the_methods": [-0.5, 3.5], "free_energy_of_reaction_eV": 0.54}, "400 °C": {"log10_prefactor_per_s": 13.4, "log10_rate_once_there_per_s": 10.7, "log10_rate_at_1_bar_per_s": 4.0, "its_range_over_the_methods": [2.2, 4.0], "free_energy_of_reaction_eV": 1.17}, "900 °C": {"log10_prefactor_per_s": 13.1, "log10_rate_once_there_per_s": 11.6, "log10_rate_at_1_bar_per_s": 4.3, "its_range_over_the_methods": [3.3, 4.3], "free_energy_of_reaction_eV": 1.98}}}}, {"cell": 2, "atoms_M_and_X": [79, 60], "chosen_for": "low products", "outcome": "The path has one saddle. The products' lowest form is 0.22 eV under the path's own end. M and X stay bonded in the products.", "over_the_free_gas_and_the_bare_film_eV": {"before the top": {"r²SCAN+rVV10": -1.22, "r²SCAN": -0.98, "rev-vdW-DF2": -0.99, "PBE0-D3(BJ)": -1.23}, "top": {"r²SCAN+rVV10": -0.65, "r²SCAN": -0.41, "rev-vdW-DF2": -0.42, "PBE0-D3(BJ)": -0.64}, "products": {"r²SCAN+rVV10": -1.18, "r²SCAN": -0.95, "rev-vdW-DF2": -0.91, "PBE0-D3(BJ)": -1.26}}, "barrier_eV": {"r²SCAN+rVV10": 0.57, "r²SCAN": 0.58, "rev-vdW-DF2": 0.57, "PBE0-D3(BJ)": 0.59}, "r²SCAN+rVV10": {"zero-point_energies_to_add_eV": {"before the top": 0.07, "top": 0.02, "products": 0.1}, "top's_imaginary_wavenumber_with_the_rest_of_the_film_held_per_cm": 251, "bare_film": {"M's_neighbours_Å": "O 2.41, O 2.43, O 2.46, O 2.62, O 2.74, O 2.77, O 2.90", "X's_neighbours_Å": "Ti 1.82, Sr 2.41, Sr 2.52, Sr 2.54", "angles_at_X_from_M_degrees": [98, 112, 116], "distances_Å": {"M–X": 2.41}, "Bader_charges": {"M": 1.63, "X": -1.29}, "gap_at_Γ_eV": {"r²SCAN+rVV10": 3.64, "PBE0-D3(BJ)": 5.65}}, "before the top": {"distances_Å": {"M–X": 2.47, "M–Y": 2.45, "Y–H": 1.09, "X–H": 2.55}, "Bader_charges": {"M": 1.64, "X": -1.27, "Y": -1.4, "H": 0.63}, "Y's_neighbours_Å": "H 1.00, H 1.09, Sr 2.45, Sr 2.74, Sr 2.88", "other_bonds_changed": {"made": {"O–Sr": 1, "Sr–O(Y)": 2}, "parted": {"O–Sr": 2, "O–Ti": 1}}, "gap_at_Γ_eV": {"r²SCAN+rVV10": 3.62, "PBE0-D3(BJ)": 5.62}}, "top": {"distances_Å": {"M–X": 2.55, "M–Y": 2.43, "Y–H": 1.13, "X–H": 1.34}, "Bader_charges": {"M": 1.63, "X": -1.33, "Y": -1.39, "H": 0.6}, "other_bonds_changed": {"made": {"Sr–O(Y)": 2}}, "gap_at_Γ_eV": {"r²SCAN+rVV10": 3.67, "PBE0-D3(BJ)": 5.66}}, "products": {"distances_Å": {"M–X": 2.59, "M–Y": 2.32, "Y–H": 4.04, "X–H": 0.98}, "Bader_charges": {"M": 1.65, "X": -1.35, "Y": -1.41, "H": 0.58}, "Y's_neighbours_Å": "H 0.98, Sr 2.32, Sr 2.39, Sr 2.42", "other_bonds_changed": {"made": {"Sr–O(Y)": 2}, "parted": {"O–Sr": 2}}, "gap_at_Γ_eV": {"r²SCAN+rVV10": 3.6, "PBE0-D3(BJ)": 5.61}}, "atoms_about_M_at_the_top_Å": "Sr(M) 0.00 0.00 0.00; H(H) 0.71 1.07 1.86; O -1.10 -1.97 0.86; O(Y) 0.85 0.04 2.27; O -0.80 1.32 -1.89; O(X) 0.41 2.21 1.20; O -0.03 -1.31 -2.29; O 2.39 -1.25 0.08; O -2.45 1.30 0.24; O 2.74 1.50 0.25; H 0.63 0.12 3.26; Sr 0.31 -2.38 2.82; Sr -0.44 3.63 -0.79; Ti 2.17 2.96 1.51; Sr 3.47 -0.03 2.24; O 2.24 2.22 3.12; Sr -0.20 2.74 3.62; O 0.22 0.09 4.69; O 1.28 4.63 1.80", "rates": {"25 °C": {"log10_prefactor_per_s": 13.4, "log10_rate_once_there_per_s": 3.7, "log10_rate_at_1_bar_per_s": 3.7, "its_range_over_the_methods": [3.4, 3.7], "free_energy_of_reaction_eV": -0.63}, "400 °C": {"log10_prefactor_per_s": 13.1, "log10_rate_once_there_per_s": 8.8, "log10_rate_at_1_bar_per_s": 8.7, "its_range_over_the_methods": [7.4, 8.7], "free_energy_of_reaction_eV": -0.03}, "900 °C": {"log10_prefactor_per_s": 13.1, "log10_rate_once_there_per_s": 10.6, "log10_rate_at_1_bar_per_s": 7.2, "its_range_over_the_methods": [6.2, 7.2], "free_energy_of_reaction_eV": 0.74}}}}, {"cell": 3, "atoms_M_and_X": [80, 36], "chosen_for": "being typical", "outcome": "The path has one saddle. With the rest of the film held, the reacting atoms have no unstable vibration at the top, so their softest stands in for it, and any rate is rougher. With the final settings and zero-point energies next to no barrier is left, so it has no rate. The products' lowest form is 0.59 eV under the path's own end.", "over_the_free_gas_and_the_bare_film_eV": {"before the top": {"r²SCAN+rVV10": 0.05, "r²SCAN": 0.29, "rev-vdW-DF2": 0.27, "PBE0-D3(BJ)": 0.05}, "top": {"r²SCAN+rVV10": 0.06, "r²SCAN": 0.31, "rev-vdW-DF2": 0.3, "PBE0-D3(BJ)": 0.08}, "products": {"r²SCAN+rVV10": -0.56, "r²SCAN": -0.3, "rev-vdW-DF2": -0.27, "PBE0-D3(BJ)": -0.43}}, "barrier_eV": {"r²SCAN+rVV10": 0.02, "r²SCAN": 0.02, "rev-vdW-DF2": 0.02, "PBE0-D3(BJ)": 0.03}, "r²SCAN+rVV10": {"zero-point_energies_to_add_eV": {"before the top": 0.08, "top": 0.03, "products": 0.1}, "bare_film": {"M's_neighbours_Å": "O 2.53, O 2.56, O 2.58, O 2.65, O 2.74, O 2.86, O 2.93", "X's_neighbours_Å": "Ti 1.80, Sr 2.56, Sr 2.65, Sr 2.83", "angles_at_X_from_M_degrees": [101, 116, 125], "distances_Å": {"M–X": 2.65}, "Bader_charges": {"M": 1.66, "X": -1.32}, "gap_at_Γ_eV": {"r²SCAN+rVV10": 3.28, "PBE0-D3(BJ)": 5.25}}, "before the top": {"distances_Å": {"M–X": 4.4, "M–Y": 2.45, "Y–H": 1.06, "X–H": 1.39}, "Bader_charges": {"M": 1.64, "X": -1.34, "Y": -1.38, "H": 0.63}, "Y's_neighbours_Å": "H 1.00, H 1.06, Sr 2.45, Sr 2.56, Sr 2.93", "other_bonds_changed": {"made": {"O–Ti": 2, "Sr–O(Y)": 2}, "parted": {"O–Sr": 1, "O–Sr(M)": 1}}, "gap_at_Γ_eV": {"r²SCAN+rVV10": 3.24, "PBE0-D3(BJ)": 5.21}}, "top": {"distances_Å": {"M–X": 4.24, "M–Y": 2.45, "Y–H": 1.22, "X–H": 1.17}, "Bader_charges": {"M": 1.64, "X": -1.34, "Y": -1.36, "H": 0.62}, "other_bonds_changed": {"made": {"O–Ti": 2, "Sr–O(Y)": 2}, "parted": {"O–Sr": 1, "O–Sr(M)": 1}}, "gap_at_Γ_eV": {"r²SCAN+rVV10": 3.26, "PBE0-D3(BJ)": 5.24}}, "products": {"distances_Å": {"M–X": 5.2, "M–Y": 2.67, "Y–H": 3.37, "X–H": 0.97}, "Bader_charges": {"M": 1.65, "X": -1.35, "Y": -1.35, "H": 0.56}, "Y's_neighbours_Å": "H 0.98, Ti 1.98, Sr 2.67, Sr 2.87, Sr 3.05", "other_bonds_changed": {"made": {"O(X)–Sr": 2, "Sr–O(Y)": 1, "Ti–O(Y)": 1}}, "gap_at_Γ_eV": {"r²SCAN+rVV10": 3.21, "PBE0-D3(BJ)": 5.19}}, "atoms_about_M_at_the_top_Å": "Sr(M) 0.00 0.00 0.00; O(Y) -0.38 -2.19 1.04; O 0.39 0.07 2.48; O -0.39 2.33 -0.89; O 2.45 0.02 -0.61; O -2.52 -0.15 0.47; H -0.91 -2.42 0.24; O -1.19 0.21 -2.35; H(H) 0.57 -2.96 1.06; O -1.58 -3.28 -1.03; O(X) 1.35 -3.80 1.31; Sr -0.67 -1.88 3.76; O -2.79 -2.51 2.62; Ti 2.49 -2.95 2.53; Sr -1.42 -4.46 1.47; O 1.54 -2.72 4.02; Sr 2.78 -4.80 -0.38; O 3.86 -4.10 2.79", "rates": {"25 °C": {"free_energy_of_reaction_eV": -0.01}, "400 °C": {"free_energy_of_reaction_eV": 0.62}, "900 °C": {"free_energy_of_reaction_eV": 1.4}}}, "doubts": ["Some of these results are doubtful; see the notes after them."], "notes_on_the_results": {"doubts": ["The path's own end is only 0.00 eV under its top, so the way on to the products' lowest form may pass higher."]}}], "run_times": ["r²SCAN+rVV10 relaxation of the film alone, in VASP, 3 runs (105 atoms): 381 to 503 s each on 16 vCPUs (AMD EPYC, Intel Xeon).", "a search for the reaction's paths with the learned potential PET-MAD and D3(BJ), 3 runs (108 atoms): 4,213 to 7,014 s each on 8 vCPUs (AMD EPYC, Intel Xeon).", "r²SCAN+rVV10 search for the saddle and its two sides, in VASP, with the learned potential PET-MAD choosing the steps, 6 runs (108 atoms): 1,630 to 3,828 s each on 16 vCPUs (AMD EPYC, Intel Xeon).", "r²SCAN+rVV10 relaxation of the products, in VASP, with the learned potential PET-MAD choosing the steps, 6 runs (108 atoms): 473 to 823 s each on 16 vCPUs (AMD EPYC, Intel Xeon).", "single points in r²SCAN+rVV10, then rev-vdW-DF2, then r²SCAN, then PBE0-D3(BJ), in VASP, 21 runs (3 to 108 atoms): 158 to 8,962 s each on 16 vCPUs (AMD EPYC, Intel Xeon).", "r²SCAN+rVV10 vibrations of the reacting atoms, by finite differences, in VASP, 24 runs (105 to 108 atoms): 1,528 to 5,246 s each on 16 vCPUs (AMD EPYC, Intel Xeon).", "r²SCAN+rVV10 single points with no spin, opposed spins and as a triplet, in VASP, 12 runs (108 atoms): 1,412 to 5,238 s each on 16 vCPUs (AMD EPYC, Intel Xeon).", "r²SCAN+rVV10 relaxation of the film once the gas is taken out, in VASP, with the learned potential PET-MAD choosing the steps, 6 runs (105 atoms): 548 to 2,477 s each on 16 vCPUs (AMD EPYC, Intel Xeon).", "r²SCAN+rVV10 relaxation and vibrations of the free gas, in VASP (3 atoms): 507 s on 16 vCPUs (Intel Xeon)."]}